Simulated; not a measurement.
{"formula": "LaNb8O14", "space_group": "Pbam", "property": "orbital make-up of the electronic states", "method": {"name": "r²SCAN, with Löwdin's projections of the states", "program": "our DFT code", "known_error": "In our tests on 61 crystals, our DFT code and VASP agreed within 0.05 eV on a centre and 1 point on a share nine times in ten, but another choice of orbitals often changes a share by 10 to 60% of itself, and typically moves a centre by 0.1 eV, or by 0.3 for an early metal's d and 0.7 for a metal's p."}, "notes": ["Our DFT code projects the states on free atoms' orbitals, made orthogonal by Löwdin's method, and our own script averages over energy, so counts and shares are approximate.", "A shell's centre is the mean energy of the middle 80% of its filled states, over all its element's atoms, and its marks are the means around their 10% and 90% points. Its count includes its share of the bonds, so a formally empty shell has one too.", "What a shell has below the lowest energy that is counted, as in the 2s bands of N, O and F, is left out, so its count can be short.", "Energies are from the Fermi level, and states are counted down to −12 eV. A shell may have gaps between its marks, so its centre is a mean and needn't be a level. Weight in a distant band can pull a mark far out, and the centre too.", "Densities of states are of both spins, and are converged to about 5%, except beside narrow peaks and in dips. Those at the Fermi level are averaged over about 0.1 eV, so beside a steep edge they take in its tail.", "The rest of the states lies in shells that aren't named, such as most elements' outer s, or in no orbital, as between the atoms. Most metals' empty p shells aren't projected on, so their neighbours' counts and shares take in part of that weight.", "The d shell of La is wide enough to take in part of the neighbours' states, so its weight in the filled states and at the Fermi level can be too high.", "The f shell of La is empty in the free atom, so its count is mixed in from other states, and its weight in the filled states and at the Fermi level depends much on the projection."], "values": {"filled_shells": {"La 5d": {"electrons_per_atom": 1.0, "centre_eV": -6.32, "lower_mark_eV": -8.0, "upper_mark_eV": -3.3}, "La 4f": {"electrons_per_atom": 0.2, "centre_eV": -4.58, "lower_mark_eV": -7.0, "upper_mark_eV": -0.8}, "Nb 4d": {"electrons_per_atom": 3.2, "centre_eV": -4.36, "lower_mark_eV": -8.0, "upper_mark_eV": -1.1}, "O 2p": {"electrons_per_atom": 4.9, "centre_eV": -6.0, "lower_mark_eV": -7.9, "upper_mark_eV": -4.3}}, "states_at_the_fermi_level_per_eV_per_atom": 0.16, "mean_states_per_eV_per_atom_in_ranges_from_the_fermi_level": {"−1.5 to 0 eV": 0.2, "−0.3 to 0 eV": 0.12, "0 to 0.3 eV": 0.29, "0 to 1.5 eV": 0.8}, "shares_at_the_fermi_level_percent": {"Nb 4d": 77, "O 2p": 14, "La 4f": 4, "La 5d": 2, "the rest": 3}, "states_at_the_fermi_level_per_eV_per_atom_of_its_element": {"La 5d": 0.085, "La 4f": 0.14, "Nb 4d": 0.36, "O 2p": 0.038}}, "structure": {"cell": {"a": 9.158, "b": 10.304, "c": 5.978}, "sites": [["La", "2a", 0, 0, 0], ["Nb", "4g", 0.1199, 0.3359, 0], ["Nb", "4h", 0.1149, 0.8355, 0.5], ["Nb", "8i", 0.1258, 0.5765, 0.2307], ["O", "2b", 0, 0, 0.5], ["O", "2d", 0, 0.5, 0.5], ["O", "4g", 0.2286, 0.147, 0], ["O", "4h", 0.2339, 0.6804, 0.5], ["O", "8i", 0.0042, 0.7537, 0.2446], ["O", "8i", 0.2334, 0.9168, 0.2408]], "relaxed_in": "r²SCAN", "starting_structure": "a calculated one from the Materials Project"}, "ground_state": {"method": "r²SCAN", "program": "our DFT code", "energy_above_hull_meV_per_atom": 14, "magnetic_order": "none"}, "notes_on_the_results": {"notes": ["Within 1.5 eV of the Fermi level the density of states, per eV and atom and averaged over about 0.1 eV, is highest (2.01) at +1.10 eV. It stays above half of that from +0.98 to +1.33 eV. Unaveraged, it is under 0.002, as in a gap or a very light band, from about −0.88 to −0.38 eV.", "The remaining notes are on the crystal's structure and ground state.", "The ground state's Fermi level lies about 0.4 eV above a gap of about 0.5 eV, with 2 electrons between them for every 46 atoms."]}, "run_times": {"this_property": ["Our DFT code, r²SCAN single point with density of states (46 atoms, 96 k-points, 539-point k-mesh for the density of states): 2.7 min on 16 vCPUs (AMD EPYC)."]}}